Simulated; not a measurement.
{"formula": "Co2P3O10", "space_group": "P2_1/m", "property": "orbital make-up of the electronic states", "method": {"name": "r²SCAN+U (U = 2.3 eV on Co), with Löwdin's projections of the states", "program": "our DFT code", "known_error": "In our tests on eleven compounds of Cr to Ni, VASP's U, which acts on other orbitals than our DFT code's, gave the d states 1 to 9 points more of the valence edge, in one made the lowest empty state another band's, and moved the d states' centre up by up to 0.4 eV and the anion's p down by up to 0.6 in the five where those were compared, while another choice of orbitals often changes a share by 10 to 60% of itself."}, "notes": ["Our DFT code projects the states on free atoms' orbitals, made orthogonal by Löwdin's method, and our own script averages over energy, so counts and shares are approximate.", "A shell's centre is the mean energy of the middle 80% of its filled states, over all its element's atoms, and its marks are the means around their 10% and 90% points. Its count includes its share of the bonds, so a formally empty shell has one too.", "Energies are from the valence-band top, and states are counted down to −12 eV. A shell may have gaps between its marks, so its centre is a mean and needn't be a level. Weight in a distant band can pull a mark far out, and the centre too.", "The U lowers the filled states of the shell that it acts on and raises the empty ones, so these figures depend on its size.", "The shares of the highest filled and the lowest empty state are means over any states that are degenerate with them. Those within 0.3 eV can differ, since a flatter band nearby can outweigh that state.", "The rest of the states lies in shells that aren't named, such as most elements' outer s, or in no orbital, as between the atoms. Most metals' empty p shells aren't projected on, so their neighbours' counts and shares take in part of that weight.", "The remaining notes are on the crystal's structure and ground state.", "In our tests on oxides, the gap in r²SCAN with a U missed measured ones by 0.5 eV on average, and was about as often too wide as too narrow.", "r²SCAN+U can choose the wrong magnetic order, or give one to a crystal that really has none."], "caution": "Some of these results are doubtful; see the notes after them.", "structure": {"cell": {"a": 4.669, "b": 8.359, "c": 8.879, "beta": 98.58}, "sites": [["Co", "4f", 0.0514, 0.071, 0.3307], ["P", "2e", 0.3336, 0.25, 0.8129], ["P", "2e", 0.4751, 0.25, 0.1491], ["P", "2e", 0.6114, 0.25, 0.5399], ["O", "2e", 0.2993, 0.25, 0.4553], ["O", "2e", 0.5238, 0.25, 0.9759], ["O", "2e", 0.5956, 0.25, 0.7163], ["O", "2e", 0.7881, 0.25, 0.2346], ["O", "4f", 0.1702, 0.0977, 0.7874], ["O", "4f", 0.2266, 0.597, 0.4897], ["O", "4f", 0.3158, 0.0985, 0.1802]], "relaxed_in": "r²SCAN+U (U = 2.3 eV on Co)", "starting_structure": "a calculated one from the Alexandria database"}, "values": {"filled_shells": {"Co 3d": {"electrons_per_atom": 6.9, "centre_eV": -3.77, "lower_mark_eV": -6.6, "upper_mark_eV": -0.8}, "P 3p": {"electrons_per_atom": 1.1, "centre_eV": -6.26, "lower_mark_eV": -10.2, "upper_mark_eV": -2.7}, "O 2p": {"electrons_per_atom": 5.1, "centre_eV": -3.76, "lower_mark_eV": -7.8, "upper_mark_eV": -1.2}}, "shares_within_0.3_eV_of_the_valence_band_top_percent": {"Co 3d": 70, "O 2p": 27, "P 3p": 1, "the rest": 2}, "shares_within_0.3_eV_of_the_conduction_band_bottom_percent": {"Co 3d": 64, "O 2p": 35, "P 3p": 1, "the rest": 1}, "shares_of_the_highest_filled_state_percent": {"Co 3d": 66, "O 2p": 33, "the rest": 1}, "shares_of_the_lowest_empty_state_percent": {"Co 3d": 66, "O 2p": 32, "P 3p": 1, "the rest": 1}}, "ground_state": {"method": "r²SCAN+U", "program": "our DFT code", "energy_above_hull_meV_per_atom": 27, "magnetic_order": "antiferromagnetic", "kind_of_order_is_decided_in_this_method": false}, "notes_on_the_results": {"notes": ["What a shell has below the lowest energy that is counted, as in the 2s bands of N, O and F, is left out, so its count can be short. That limit may run through a band here, so the marks and centres of P 3p may depend on it.", "The remaining notes are on the crystal's structure and ground state.", "The electrons with a U may settle in several states, and this is the lowest that a search found in this cell."]}, "run_times": {"this_property": ["Our DFT code, r²SCAN+U single point with density of states (60 atoms, 4×4×4 k-mesh, 294-point k-mesh for the density of states, spin-polarised): 3.6 min on 16 vCPUs (AMD EPYC)."]}}